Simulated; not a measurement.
{"formula": "Ba3TiSn2O9", "space_group": "P-3m1", "property": "Mössbauer parameters", "of": {"nucleus": "119Sn"}, "method": {"name": "r²SCAN", "program": "dft", "known_error": "In our tests its isomer shifts missed 27 measured ones by 0.12 mm/s on average, and its splittings were typically a quarter off, and too large for tin(II)."}, "notes": ["The parameters are for atoms at rest. Velocities are for the γ ray of 23.87 keV. The splitting has the sign of eQVzz, for the excited level's tabulated quadrupole moment Q of −132 mb (Stone, IAEA, INDC(NDS)-0833, 2021).", "The isomer shift is against CaSnO₃ or SnO₂, from the density at the nucleus by a straight line that is fitted to the measured shifts of 27 sites. How well it ranks similar crystals hasn't been tested.", "Spin–orbit coupling is left out, which can move the gradients at and beside Sn. In our tests it moved some heavy elements' by next to nothing, and Bi's in Bi₂Se₃ by over half.", "The remaining notes are on the crystal's structure and ground state.", "In a wide-gap oxide of Ti, V, Nb, Ta, Mo or W, the gap in r²SCAN is typically 0 to 15% below the measured edge of absorption, by our tests."], "structure": {"cell": {"a": 5.777, "c": 7.077}, "sites": [["Ba", "1a", 0, 0, 0], ["Ba", "2d", "1/3", "2/3", 0.3347], ["Ti", "1b", 0, 0, 0.5], ["Sn", "2d", "1/3", "2/3", 0.829], ["O", "3e", 0.5, 0, 0], ["O", "6i", 0.1626, 0.8374, 0.6613]], "relaxed_in": "r²SCAN", "starting_structure": "a calculated one from the Alexandria database"}, "values": {"sites": {"Sn": {"isomer_shift_mm_per_s": 0.07, "quadrupole_splitting_mm_per_s": 0.02, "Vzz_1e21_V_per_m2": -0.19, "asymmetry": 0, "Vzz_axis": "along c"}}}, "ground_state": {"method": "r²SCAN", "program": "dft", "energy_above_hull_meV_per_atom": 0, "magnetic_order": "none"}, "notes_on_the_results": {"notes": ["By Löwdin's projections, Sn's valence shell holds 0.75 s and 1.51 p electrons, of which the p orbital along the axis of Vzz holds 0.50 electrons, and the two across it 0.50 each on average. These counts move charge from anions to cations, so they compare only between sites with like neighbours, and to about 0.03 electron. In our tests an imbalance of under 0.2 electron followed the gradient poorly. In a few test crystals an s electron was worth about +3.6 mm/s of shift, and a p electron −0.4."]}, "run_times": {"this_property": ["r²SCAN single point with electric field gradients (15 atoms, 243 k-points): 14 s on 4 vCPUs (AMD EPYC).", "r²SCAN single point (15 atoms, 243 k-points): 18 s on 4 vCPUs (AMD EPYC).", "Together these used 2.1 vCPU-minutes."]}}